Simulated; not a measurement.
{"formula": "Sr2Fe2O5", "space_group": "Pbcm", "property": "relaxed structure and formation energy", "method": {"name": "r²SCAN+U (U = 2.5 eV on Fe)", "program": "dft", "known_error": "On oxides and halides with a U in our tests, it missed measured formation enthalpies by 0.03 eV per atom and volumes by 1% on average. Its competing phases and elements may have used any of our builds. Put on one zero, their energies agreed within 0.13 meV per atom in nine of ten, but about one magnetic run in fifty ended in another state."}, "notes": ["A learned potential took the relaxation's first steps, and DFT finished it. No distortion of lower symmetry was looked for, except any that an order of spins or orbitals brings, so the crystal may be unstable against one.", "The hull is built from a list of measured and predicted phases of these elements, in the same method. Most of those were relaxed by a learned potential and then loosely by DFT, which in a few left the potential's cell as it was.", "The energies of the metals with a U, and of O₂, F₂ and Cl₂, each have a shift that is fitted to measured formation enthalpies.", "A label such as Sr1 counts that element's sites, in the structure's order.", "The formation energy is relative to fcc Sr (ferromagnetic in r²SCAN, unlike the real metal; the moments lower that metal by about 8 meV per Sr atom), Fe's fitted energy and O₂'s fitted energy.", "In our tests on oxides, the gap in r²SCAN with a U missed measured ones by 0.5 eV on average, and was about as often too wide as too narrow.", "r²SCAN+U can choose the wrong magnetic order, or give one to a crystal that really has none."], "structure": {"cell": {"a": 5.545, "b": 11.409, "c": 15.475}, "sites": [["Sr", "8e", 0.005, 0.2415, 0.1086], ["Sr", "8e", 0.4937, 0.0084, 0.1087], ["Fe", "4a", 0, 0, 0], ["Fe", "4c", 0.4997, 0.25, 0], ["Fe", "4d", 0.0406, 0.4657, 0.25], ["Fe", "4d", 0.459, 0.7843, 0.25], ["O", "4d", 0.1246, 0.8199, 0.25], ["O", "4d", 0.375, 0.43, 0.25], ["O", "8e", 0.0156, 0.0254, 0.1397], ["O", "8e", 0.2507, 0.1243, 0.5103], ["O", "8e", 0.2493, 0.6256, 0.5065], ["O", "8e", 0.488, 0.2245, 0.1396]], "relaxed_in": "r²SCAN+U (U = 2.5 eV on Fe)", "before_relaxation": {"source": "a calculated one from the Materials Project", "space_group": "Pbcm", "cell": {"a": 5.411, "b": 11.122, "c": 16.032}, "sites": [["Sr", "8e", 0.0045, 0.2431, 0.1101], ["Sr", "8e", 0.4949, 0.0069, 0.1101], ["Fe", "4a", 0, 0, 0], ["Fe", "4c", 0.5003, 0.25, 0], ["Fe", "4d", 0.0436, 0.4665, 0.25], ["Fe", "4d", 0.4562, 0.7834, 0.25], ["O", "4d", 0.1044, 0.8106, 0.25], ["O", "4d", 0.3951, 0.4393, 0.25], ["O", "8e", 0.012, 0.0199, 0.1412], ["O", "8e", 0.2503, 0.1244, 0.5067], ["O", "8e", 0.2496, 0.6255, 0.5042], ["O", "8e", 0.4901, 0.2302, 0.1411]]}}, "values": {"formation_energy_eV_per_atom": -2.415, "energy_above_hull_meV_per_atom": 0, "band_gap_eV": 2.27, "gap_is_direct": false, "least_direct_gap_eV": 2.29, "density_g_per_cm3": 4.98, "volume_Å3_per_atom": 13.6, "magnetic_order": "ferrimagnetic", "kind_of_order_is_decided_in_this_method": true, "net_moment_μB_per_formula_unit": 0.0, "dimensions_of_bonding": 3, "is_polar": false, "nearest_neighbours_Å": {"Fe–O": 1.86, "Sr–O": 2.47}, "neighbours": {"Sr1 and Sr2": "8 O at 2.47 to 2.94 Å [1 more O at 3.28 Å]", "Fe1 and Fe2": "6 O at 1.99 to 2.18 Å [FeO₆ octahedron, angles 88 to 94°]", "Fe3 and Fe4": "4 O at 1.86 to 1.90 Å [FeO₄ tetrahedron, angles 103 to 133°]", "O1 and O2": "2 Fe at 1.90 Å (131° apart) and 2 Sr at 2.47 Å", "O3 and O6": "2 Fe (1 at 1.86 and 1 at 2.18 Å) (148 to 149° apart) and 3 Sr at 2.51 to 2.94 Å", "O4 and O5": "2 Fe at 1.99 to 2.00 Å (171 to 174° apart) and 4 Sr at 2.55 to 2.65 Å"}, "shortest_distances_of_other_pairs_Å": {"Sr–Fe": 3.21, "Sr–Sr": 3.37, "Fe–Fe": 3.46}, "lowest_mixture_of_other_formulas": [{"formula": "Sr3Fe2O6", "space_group": "I4/mmm", "share_of_atoms": 0.611, "formation_energy_eV_per_atom": -2.55, "structure_is_from": "the Materials Project"}, {"formula": "SrFe2O4", "space_group": "P2_1/c", "share_of_atoms": 0.389, "formation_energy_eV_per_atom": -2.159, "structure_is_from": "the Materials Project"}], "energy_above_that_mixture_meV_per_atom": -18}, "measured": ["Measured on Sr2Fe2O5 (Ima2): band gap 2.0 eV (film, optical transmission edge).", "Measured on Sr2Fe2O5 (Ima2): formation enthalpy -509.6 kcal/mol, or -2.455 eV/atom (298 K).", "Measured on Sr2Fe2O5 (Ima2): formation enthalpy -509.6 kcal/mol (298 K).", "Measured on Sr2Fe2O5 (Ima2): volume 13.57 Å³/atom (diffraction)."], "notes_on_the_results": {"notes": ["Through its 8 O, each Sr shares faces with 3 Sr and 3 Fe, edges with 2 Fe, and corners with 9 Sr and 3 Fe. Through their 6 O, Fe1 and Fe2 each share faces with 6 Sr, edges with 2 Sr, and corners with 6 Fe (Fe–O–Fe 148 to 174°). Through their 4 O, Fe3 and Fe4 each share edges with 2 Sr, and corners with 6 Sr and 4 Fe (Fe–O–Fe 131 to 149°).", "Another structure of this formula, in space group Ima2, is level with the crystal, and has nearly the same volume.", "The relaxed crystal is itself among the listed phases, one from the Materials Project, and the Materials Project or the COD lists a sample in its space group.", "Its opposed Fe moments are equal, as in an antiferromagnet, and it counts as ferrimagnetic only because no symmetry relates their sites.", "Occupations of the d shells' natural orbitals, out of 1 for each spin, with U = 2.5 eV on Fe: Fe1, majority 1.00 × 3, 0.99, 0.98 and minority 0.30, 0.24, 0.12, 0.10 × 2; Fe2, majority 1.00 × 3, 0.99, 0.98 and minority 0.30, 0.24, 0.12, 0.10 × 2; Fe3, majority 1.00, 0.99 × 3, 0.98 and minority 0.26, 0.22, 0.21, 0.15, 0.12; Fe4, majority 1.00, 0.99 × 3, 0.98 and minority 0.26, 0.22, 0.21, 0.15, 0.12.", "The band gap runs from the top of the valence bands at Γ in the spin of the positive moments to the bottom of the conduction bands at the zone-boundary point k = (0.5, 0, 0) in the other. The least direct gap within one spin lies at Γ. Here k is in the reciprocal axes of the conventional cell."]}, "run_times": {"relaxation_and_ground_state": ["The learned potential PET-OMat, first guess at the structure, which DFT may not use (72 atoms): 10 s on 4 vCPUs (Intel Xeon).", "r²SCAN+U single point, 75 runs: from 24 s (72 atoms, 24 k-points, light settings) to 3.0 min (144 atoms, 18 k-points, spin-polarised, light settings) on 16 vCPUs (AMD EPYC), summing to 92 min.", "r²SCAN+U search for the lowest filling of the orbitals (72 atoms, 4 k-points, spin-polarised, light settings): 2.4 min on 16 vCPUs (AMD EPYC).", "r²SCAN+U relaxation, 2 runs (72 atoms, spin-polarised, 5 steps): 58 s (8 k-points) and 2.2 min (24 k-points) on 16 vCPUs (AMD EPYC).", "r²SCAN+U single point with band energies, 3 runs (72 atoms, 48 k-points, spin-polarised): from 84 s (bands at 10 k-points) to 2.6 min (bands at 40 k-points) on 16 vCPUs (AMD EPYC), summing to 6.0 min.", "Together these used 28 vCPU-hours."]}}